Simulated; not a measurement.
{"formula": "CuAs3O8", "space_group": "C2/m", "property": "band gap", "method": {"name": "HSE06, without phonons or spin–orbit coupling, but for the values that name the coupling", "program": "dft", "known_error": "In our tests on 80 compounds of Cu or Ag, HSE06 missed the measured gap by 0.35 eV on average, and was usually too narrow."}, "notes": ["HSE06's band edges were sought on its k-mesh, at points where the ground state's bands lie at or near their edges, and where its own levels pointed to a narrower gap. So a place that symmetry doesn't fix is usually taken from those bands, and is only rough.", "The change that spin–orbit coupling makes to the gap is from HSE06 made self-consistent with it.", "Coordinates of k are in the reciprocal axes of the conventional cell.", "The remaining notes are on the crystal's structure and ground state.", "r²SCAN binds monovalent Cu in oxides too weakly against divalent Cu and the metal, by about 0.1 eV for each Cu atom in our test against measurement. So it makes Cu₂O unstable against CuO and Cu, though the real one is stable."], "caution": "The crystal's structure or ground state is in some doubt; see the notes after the results.", "structure": {"cell": {"a": 8.058, "b": 5.256, "c": 7.549, "beta": 98.7}, "sites": [["Cu", "2a", 0, 0, 0], ["As", "2c", 0, 0, 0.5], ["As", "4i", 0.3257, 0, 0.2958], ["O", "4i", 0.2212, 0, 0.4775], ["O", "4i", 0.2253, 0, 0.0906], ["O", "8j", 0.0401, 0.2421, 0.6785]], "relaxed_in": "r²SCAN", "starting_structure": "a calculated one from the Open Quantum Materials Database"}, "values": {"band_gap_eV": 0.97, "gap_type": "indirect", "valence_top_at": "near k = (0, 0.36, 0.5)", "conduction_bottom_at": "Γ", "least_direct_gap_eV": 1.12, "least_direct_gap_at": "Γ", "band_gap_with_spin_orbit_eV": 0.96, "least_direct_gap_with_spin_orbit_eV": 1.11}, "ground_state": {"method": "r²SCAN", "program": "dft", "energy_above_hull_meV_per_atom": 100, "band_gap_eV": 0.14, "magnetic_order": "none"}, "notes_on_the_results": {"notes": ["The remaining notes are on the crystal's structure and ground state.", "The crystal's relaxation moved far from the starting structure."]}, "run_times": {"this_property": ["HSE06 single point with band energies, 2 runs (12 atoms): 14 s (75 k-points, bands at 9 k-points) and 21 s (108 k-points, bands at 7 k-points) on 16 vCPUs (AMD EPYC).", "HSE06 single point, 2 runs (12 atoms): 15 s (75 k-points) and 20 s (108 k-points) on 16 vCPUs (AMD EPYC).", "r²SCAN+SOC single point with band energies (12 atoms, 75 k-points, with a search for the band edges over many further k-points): 15 s on 16 vCPUs (AMD EPYC).", "HSE06+SOC single point with band energies (12 atoms, 75 k-points, bands at 3 k-points): 2.4 min on 16 vCPUs (AMD EPYC).", "Together these used 62 vCPU-minutes."]}}